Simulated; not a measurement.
{"formula": "As2O3", "space_group": "P2_1/c", "property": "relaxed structure and ground state", "method": {"name": "vdW-DF3-opt2", "program": "VASP 6.6.1", "in_general": "The crystal is relaxed with density functional theory in VASP, a plane-wave PAW code, using vdW-DF3-opt2, a nonlocal van der Waals functional, with spin. DFT starts from a learned potential's guess (PET-MAD or PET-OMat) where that lies near the starting structure, and from the starting structure too where the guess goes far. A few collinear magnetic orders are tried wherever a moment survives, and the relaxation keeps the starting symmetry unless such an order lowers it. All this is at 0 K, for perfectly ordered crystals, without zero-point energy, spin–orbit coupling or a Hubbard U. VASP gives the energies, forces and stresses, and our own optimiser moves the atoms and the cell, with the stress corrected for the finite cutoff."}, "values": {"volume_Å3_per_atom": 15.64, "density_g_per_cm3": 4.2, "formation_energy_eV_per_atom": -1.297, "band_gap_eV": 3.78, "least_direct_gap_eV": 3.86, "magnetic_order": "none"}, "structure": {"cell": {"a": 4.524, "b": 12.861, "c": 6.744, "beta": 127.11}, "sites": [["As", "4e", 0.139, 0.149, 0.1378], ["As", "4e", 0.2756, 0.0974, 0.7338], ["O", "4e", 0.0185, 0.5988, 0.6669], ["O", "4e", 0.1255, 0.2155, 0.5545], ["O", "4e", 0.3323, 0.6403, 0.4584]], "relaxed_in": "vdW-DF3-opt2", "starting_structure": "a measured one from the Crystallography Open Database", "before_relaxation": {"space_group": "P2_1/c", "cell": {"a": 4.53, "b": 12.99, "c": 6.698, "beta": 128.56}, "sites": [["As", "4e", 0.1459, 0.1496, 0.1416], ["As", "4e", 0.2846, 0.1017, 0.7423], ["O", "4e", 0.01, 0.6025, 0.6613], ["O", "4e", 0.1271, 0.219, 0.5647], ["O", "4e", 0.3156, 0.6381, 0.4608]]}}, "measured": ["Measured at an unlisted temperature: a = 4.530 Å, b = 12.990 Å, c = 6.698 Å and β = 128.56° (Pertlik, Monatshefte für Chemie - Chemical Monthly, 1978; COD 9009693). The relaxed volume is 1.5% larger. In the measured cell, the relaxed fractional coordinates put every atom within 0.10 Å of its measured place."], "notes_on_the_results": {"notes": ["Relaxed As₂O₃: space group P2_1/c, 20 atoms in the primitive cell, 15.64 Å³ per atom, 4.20 g/cm³", "Neighbours: As1 has 3 O (2 at 1.82 and 1 at 1.84 Å) [AsO₃ trigonal pyramid]. As2 has 3 O (1 at 1.80, 1 at 1.81 and 1 at 1.82 Å) [AsO₃ trigonal pyramid]. O1 has 2 As at 1.81 and 1.84 Å (123° apart). O2 has 2 As at 1.80 and 1.82 Å (132° apart). O3 has 2 As at 1.82 Å (123° apart).", "The strongest bonds, judged by their lengths, form layers, and the shortest contact between those is As–O at 3.26 Å.", "Formation energy: −1.297 eV per atom, from grey As (space group R-3m) and O₂ molecules.", "Magnetism: no moments survive from a start with parallel spins.", "Band gap (vdW-DF3-opt2): 3.78 eV, indirect, from a point near k = (0.08, 0.1, 0.03) to a point near k = (0.39, 0, −0.63). The least direct gap is 3.86 eV, at a point near k = (0.32, 0, −0.59). Here k is in the reciprocal axes of the conventional cell."]}, "run_times": {"this_calculation": ["VASP, vdW-DF3-opt2 single point (20 atoms, 16 k-points, spin-polarised, light settings): 1.7 min on 32 vCPUs (Intel Xeon).", "The learned potential PET-OMat, finite-difference Hessian to precondition DFT's relaxation, 2 runs (20 atoms): 13 s each on 4 vCPUs (AMD EPYC).", "VASP, vdW-DF3-opt2 relaxation, 2 runs (20 atoms): 4.8 min (16 k-points, 7 steps) and 5.7 min (72 k-points, 3 steps) on 32 vCPUs (Intel Xeon).", "VASP, vdW-DF3-opt2 single point with band energies (20 atoms, 30 k-points, bands at 149 k-points): 11 min on 32 vCPUs (AMD EPYC).", "Together these used 12 vCPU-hours."]}}